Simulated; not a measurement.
{"formula": "La5ZnSe4", "space_group": "I4/mmm", "property": "relaxed structure and formation energy", "method": {"name": "r²SCAN+rVV10", "program": "dft"}, "notes": ["A learned potential took the relaxation's first steps, and DFT finished it. No distortion of lower symmetry was looked for, except any that an order of spins or orbitals brings, so the crystal may be unstable against one.", "The hull is built from a list of measured and predicted phases of these elements, in the same method. Most of those were relaxed by a learned potential and then loosely by DFT, which in a few left the potential's cell as it was.", "The states at the Fermi level are averaged over about 0.1 eV.", "A label such as La1 counts that element's sites, in the structure's order.", "The formation energy is relative to double hcp La, hcp Zn and trigonal Se.", "Our list of phases has no other structure of this formula, so none was compared."], "values": {"formation_energy_eV_per_atom": -1.846, "energy_above_hull_meV_per_atom": 37, "cohesive_energy_eV_per_atom": 5.21, "band_gap_eV": 0.0, "states_at_fermi_level_per_eV_per_atom": 0.61, "unenhanced_sommerfeld_coefficient_mJ_per_K2_per_mol_of_atoms": 1.45, "density_g_per_cm3": 6.27, "volume_Å3_per_atom": 28.5, "magnetic_order": "none", "dimensions_of_bonding": 3, "is_polar": false, "nearest_neighbours_Å": {"La–Se": 3.02, "La–Zn": 3.04}, "neighbours": {"La1": "4 Zn at 3.04 Å and 2 Se at 3.11 Å", "La2": "6 Se (1 at 3.02, 4 at 3.04 and 1 at 3.08 Å) [LaSe₆ octahedron]", "La3": "5 Se (4 at 3.04 and 1 at 3.07 Å) and 1 Zn at 3.10 Å", "Zn": "6 La (4 at 3.04 and 2 at 3.10 Å) [octahedron]", "Se1": "6 La (1 at 3.02, 4 at 3.04 and 1 at 3.11 Å)", "Se2": "6 La (4 at 3.04, 1 at 3.07 and 1 at 3.08 Å)"}, "lowest_mixture_of_other_formulas": [{"formula": "LaSe", "space_group": "Fm-3m", "share_of_atoms": 0.8, "formation_energy_eV_per_atom": -2.274, "structure_is_from": "the Materials Project"}, {"formula": "LaZn", "space_group": "Pm-3m", "share_of_atoms": 0.2, "formation_energy_eV_per_atom": -0.319, "structure_is_from": "the Materials Project"}], "energy_above_that_mixture_meV_per_atom": 37}, "structure": {"cell": {"a": 4.305, "c": 30.75}, "sites": [["La", "2a", 0, 0, 0], ["La", "4e", 0, 0, 0.1992], ["La", "4e", 0, 0, 0.3991], ["Zn", "2b", 0, 0, 0.5], ["Se", "4e", 0, 0, 0.1011], ["Se", "4e", 0, 0, 0.2993]], "relaxed_in": "r²SCAN+rVV10", "before_relaxation": {"source": "a calculated one from the Alexandria database", "space_group": "I4/mmm", "cell": {"a": 4.321, "c": 30.856}, "sites": [["La", "2a", 0, 0, 0], ["La", "4e", 0, 0, 0.1992], ["La", "4e", 0, 0, 0.3981], ["Zn", "2b", 0, 0, 0.5], ["Se", "4e", 0, 0, 0.1006], ["Se", "4e", 0, 0, 0.2991]]}}, "notes_on_the_results": {"notes": ["Through its 2 Se, La1 shares corners with 10 La (La–Se–La 90 to 180°). Through its 6 Se, La2 shares edges with 12 La, and corners with 6 La (La–Se–La 178 to 180°). Through its 5 Se, La3 shares edges with 8 La, and corners with 9 La (La–Se–La 90 to 180°). That count leaves out Zn.", "No lower state came from starting with parallel spins. The relaxation ended with a net 0.19 μB in its cell of 10 atoms, which counts as only a trace, so the final run had no spin."], "on_the_method": {"known_error": "On compounds with a large volume per atom in our tests, it missed measured formation enthalpies by 0.06 eV per atom and volumes by 1.7% on average. Its competing phases and elements may have used any of our builds. Put on one zero, their energies agreed within 0.13 meV per atom in nine of ten, but about one magnetic run in fifty ended in another state."}}, "run_times": {"relaxation_and_ground_state": ["The learned potential PET-MAD, first guess at the structure, which DFT may not use (10 atoms): 10 s on 4 vCPUs (AMD EPYC).", "r²SCAN+rVV10 single point, 5 runs (10 atoms): from 12 s (128 k-points, light settings) to 24 s (49 k-points, spin-polarised) on 4 vCPUs (AMD EPYC), summing to 96 s.", "r²SCAN+rVV10 relaxation (10 atoms, 144 k-points, spin-polarised, 5 steps): 17 s on 16 vCPUs (AMD EPYC).", "r²SCAN+rVV10 single point with band energies (10 atoms, 243 k-points, bands at 91 k-points): 13 s on 16 vCPUs (AMD EPYC).", "Together these used 15 vCPU-minutes."]}}